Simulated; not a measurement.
{"formula": "La9In3C2", "space_group": "P-3m1", "property": "surface energy and work function", "of": {"face": "(1 0 -1 0)", "terminations": ["2 La, with LaInC at 1.05 Å, 2 La at 2.09 Å and LaInC at 3.14 Å beneath it as cut", "LaIn, with 2 La at 1.09 Å beneath it as cut"]}, "method": {"name": "r²SCAN on a slab", "program": "dft", "known_error": "In our r²SCAN tests on four faces of Fe and Ni, work functions were 0.25 to 1.0 eV too low, and Fe's mean surface energy matched measurement; other magnets' are untested."}, "notes": ["The slab was started in the crystal's magnetic order, and no other was tried at the face.", "The surface stress is rough: in our test on one face of a metal, it went from 0.8 to 1.9 N/m with the mesh and the thickness.", "The cut breaks 15.1 La–In (3.67 to 3.68 Å), 15.1 La–La (3.63 to 3.77 Å) and 1.5 La–C (2.67 Å) bonds per nm², for the two new faces together.", "The slab's two sides differ, so its energy and stress are their means, and any pair of numbers is in the order of the terminations.", "The slab is bare and stoichiometric. A learned potential (PET-OMat) chose its cut and starting positions, from which r²SCAN relaxed it, with its middle held. A reconstruction may have been missed, and no other thickness was tried.", "The remaining notes are on the crystal's structure and ground state.", "r²SCAN can give a metal moments that are too large, or that the real one lacks, and can choose the wrong order."], "caution": "Some of these results are doubtful; see the notes after them.", "values": {"mean_surface_energy_J_per_m2": 0.83, "work_function_eV": [2.6, 3.09], "mean_tensile_surface_stress_averaged_over_directions_N_per_m": 0.6, "outer_atoms_move_out_from_slab_middle_A": [{"La": -0.17}, {"La": -0.17, "In": -0.45}]}, "structure": {"cell": {"a": 7.339, "c": 9.027}, "sites": [["La", "3e", 0.5, 0, 0], ["La", "6i", 0.1707, 0.8293, 0.329], ["In", "1a", 0, 0, 0], ["In", "2d", "1/3", "2/3", 0.6665], ["C", "2d", "1/3", "2/3", 0.1808]], "relaxed_in": "r²SCAN", "starting_structure": "a calculated one from the Alexandria database", "slab": {"atoms": 28, "thickness_A": 12.7, "surface_cell": {"a": 7.34, "b": 9.03, "gamma": 90.0}}}, "ground_state": {"method": "r²SCAN", "program": "dft", "energy_above_hull_meV_per_atom": 0, "magnetic_order": "ferromagnetic", "kind_of_order_is_decided_in_this_method": false}, "notes_on_the_results": {"notes": ["The final run, on a finer mesh than the relaxation's, leaves forces of up to 0.15 eV/Å, so the moves are rough.", "Another cut of this face gives 0.83 J/m².", "The remaining notes are on the crystal's structure and ground state.", "The magnetic order is undecided, since a rougher run with opposed spins, which are slight within the atomic spheres, ended near or below parallel spins and wasn't followed up."]}, "run_times": {"this_property": ["The learned potential PET-OMat, first guess at the structure, which DFT may not use (14 atoms): 9 s on 4 vCPUs (Intel Xeon).", "The learned potential PET-OMat, screening and relaxations of candidate slabs, 3 runs (at most 96 atoms): from 60 s (1 face) to 4.0 min (12 faces) on 16 vCPUs (AMD EPYC), summing to 6.0 min.", "r²SCAN relaxation in a fixed cell, 4 runs (spin-polarised, cell with vacuum): from 2.3 min (28 atoms, 25 k-points, 5 steps) to 12 min (56 atoms, 10 k-points, 7 steps) on 16 vCPUs, summing to 23 min.", "r²SCAN single point, 8 runs (spin-polarised): from 79 s (14 atoms, 8×8×8 k-mesh) to 14 min (56 atoms, 24 k-points, cell with vacuum) on 16 vCPUs, summing to 47 min.", "Together these used 20 vCPU-hours.", "These runs were for 4 cuts of its faces together."]}}